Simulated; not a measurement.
{"formula": "Co3GaGe2", "space_group": "P6/mmm", "property": "relaxed structure and formation energy", "method": {"name": "r²SCAN", "program": "dft", "known_error": "On magnetic metals in our tests, it missed measured formation enthalpies by 0.08 eV per atom and volumes by 2% on average. Its competing phases and elements may have used one too. Put on one zero, their energies agreed within 0.13 meV per atom in nine of ten, but about one magnetic run in fifty ended in another state."}, "notes": ["A learned potential took the relaxation's first steps, and DFT finished it. No distortion of lower symmetry was looked for, except any that an order of spins or orbitals brings, so the crystal may be unstable against one.", "The hull is built from a list of measured and predicted phases of these elements, in the same method. Most of those were relaxed by a learned potential and then loosely by DFT, which in a few left the potential's cell as it was.", "In our tests the cohesive energies of 22 transition metals missed by 0.4 eV per atom on average, and a compound carries its elements' errors in proportion.", "The states at the Fermi level are averaged over about 0.1 eV.", "The formation energy is relative to ferromagnetic fcc Co (lower in r²SCAN than its usual form), α-Ga and diamond Ge.", "Our list of phases has no other structure of this formula, so none was compared.", "r²SCAN puts the magnetic metals Cr, Fe and Co too low in energy beside many of their compounds, so one that has been made can seem unstable, most of all where that element is among its competing phases. In our tests, the formation energies of CoSb, Co₂P, Zr₂Co, HfCo₂, FeGe, FeSi and Cr₃Si lay about 0.1 to 0.2 eV per atom above measured ones, but those of Pt's alloys with Cr or Fe (CrPt₃, FePt, FePt₃ and Fe₃Pt) lay about as far below.", "r²SCAN can give a metal moments that are too large, or that the real one lacks, and can choose the wrong order."], "caution": "Some of these results are doubtful; see the notes after them.", "structure": {"cell": {"a": 4.969, "c": 3.853}, "sites": [["Co", "3f", 0.5, 0, 0], ["Ga", "1a", 0, 0, 0], ["Ge", "2d", "1/3", "2/3", 0.5]], "relaxed_in": "r²SCAN", "before_relaxation": {"source": "a calculated one, made by putting other elements into a structure from the Materials Project or the Crystallography Open Database and relaxing it with the learned potential PET-OMat", "space_group": "P6/mmm", "cell": {"a": 5.043, "c": 3.807}, "sites": [["Co", "3f", 0.5, 0, 0], ["Ga", "1a", 0, 0, 0], ["Ge", "2d", "1/3", "2/3", 0.5]]}}, "values": {"formation_energy_eV_per_atom": -0.123, "energy_above_hull_meV_per_atom": 10, "cohesive_energy_eV_per_atom": 4.25, "band_gap_eV": 0.0, "states_at_fermi_level_per_eV_per_atom": 0.34, "unenhanced_sommerfeld_coefficient_mJ_per_K2_per_mol_of_atoms": 0.81, "density_g_per_cm3": 7.9, "volume_Å3_per_atom": 13.73, "magnetic_order": "antiferromagnetic", "kind_of_order_is_decided_in_this_method": true, "net_moment_μB_per_formula_unit": 0.0, "dimensions_of_bonding": 3, "is_polar": false, "nearest_neighbours_Å": {"Co–Ge": 2.4, "Co–Ga": 2.48}, "neighbours": {"Co": "4 Ge at 2.40 Å, 4 Co at 2.48 Å and 2 Ga at 2.48 Å", "Ga": "6 Co at 2.48 Å", "Ge": "6 Co at 2.40 Å and 3 Ge at 2.87 Å"}, "shortest_distances_of_other_pairs_Å": {"Ga–Ge": 3.46, "Ga–Ga": 3.85}, "lowest_mixture_of_other_formulas": [{"formula": "CoGe", "space_group": "Pnma", "share_of_atoms": 0.667, "formation_energy_eV_per_atom": -0.104, "structure_is_by_analogy": true}, {"formula": "CoGa", "space_group": "Pm-3m", "share_of_atoms": 0.333, "formation_energy_eV_per_atom": -0.189, "structure_is_from": "the Materials Project"}], "energy_above_that_mixture_meV_per_atom": 10}, "notes_on_the_results": {"notes": ["In its magnetic order, a distortion strains the crystal by up to 1.2% and shifts atoms by up to 0.02 Å, which is averaged out in the structure that is given."]}, "run_times": {"relaxation_and_ground_state": ["The learned potential PET-OMat, first guess at the structure, which DFT may not use (6 atoms): 8 s on 4 vCPUs (Intel Xeon).", "r²SCAN single point, 8 runs: from 7 s (6 atoms, 640 k-points, light settings) to 22 s (6 atoms, 1,400 k-points, spin-polarised) on 4 vCPUs (AMD EPYC), summing to 1.9 min.", "r²SCAN single point, 5 runs (12 atoms, spin-polarised): from 10 s (320 k-points, light settings) to 21 s (384 k-points, light settings) on 16 vCPUs (AMD EPYC), summing to 77 s.", "r²SCAN relaxation, 5 runs (spin-polarised): from 9 s (6 atoms, 640 k-points, 5 steps) to 18 s (12 atoms, 320 k-points, 5 steps) on 16 vCPUs (AMD EPYC), summing to 58 s.", "r²SCAN single point with band energies (12 atoms, 700 k-points, bands at 262 k-points, spin-polarised): 35 s on 16 vCPUs (AMD EPYC).", "Together these used 54 vCPU-minutes."]}}